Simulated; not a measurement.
{"formula": "Ga2TiO5", "space_group": "Cmcm", "property": "quasiparticle band gap", "method": {"name": "G₀W₀ from r²SCAN with the DFT code's correction for the incomplete basis, without phonons or spin–orbit coupling, but for the values that name the coupling", "program": "The DFT code, with the basis correction from", "known_error": "In our tests on 28 compounds of Ti, V or Cr, G₀W₀ from r²SCAN with the basis correction and the self-energy's diagonal alone missed 9 measured band gaps by 0.3 eV on average (by 6% in the median) and by 0.9 at worst, and was too wide in 7 and too narrow in 2. It lay from 0.27 eV below to 2.61 eV above the 19 measured optical gaps, which excitons can lower, and differed from them by 32% in the median. Spin–orbit coupling was included in 24 of those tests."}, "notes": ["For the gap with spin–orbit coupling, each band edge is moved as the coupling moves it in r²SCAN.", "Excitons absorb light below this gap: by some tens of meV in a covalent semiconductor, by up to several tenths of an eV in an oxide, and by 1 to 4 eV where molecular ions or separate groups, such as NO₂⁻ or VO₄³⁻, hold them.", "Coordinates of k are in the reciprocal axes of the conventional cell."], "structure": {"cell": {"a": 3.618, "b": 9.808, "c": 9.999}, "sites": [["Ga", "8f", 0, 0.1375, 0.0577], ["Ti", "4c", 0, 0.8217, 0.25], ["O", "4c", 0, 0.2507, 0.25], ["O", "8f", 0, 0.0459, 0.6186], ["O", "8f", 0, 0.3076, 0.5751]], "relaxed_in": "r²SCAN", "starting_structure": "a calculated one from the Materials Project"}, "values": {"band_gap_eV": 5.09, "gap_type": "indirect", "valence_top_at": "near k = (0.44, 0.68, 0)", "conduction_bottom_at": "Γ", "least_direct_gap_eV": 5.15, "least_direct_gap_at": "Γ", "numerical_error_eV": 0.25, "quasiparticle_weight_at_valence_top": 0.76, "quasiparticle_weight_at_conduction_bottom": 0.75, "gap_between_the_same_states_in_r²SCAN_eV": 3.39, "gap_between_the_same_states_with_bare_exchange_eV": 16.1, "band_gap_with_spin_orbit_eV": 5.09, "least_direct_gap_with_spin_orbit_eV": 5.15}, "ground_state": {"method": "r²SCAN", "program": "dft", "energy_above_hull_meV_per_atom": 43, "band_gap_eV": 3.39, "magnetic_order": "none"}, "notes_on_the_results": {"notes": ["On 24 k-points, with the screening and the empty bands cut off at 100 eV, G₀W₀'s gap is an unconverged 5.06 eV between the final edge states. Extrapolating the mesh, from 12 and 24 points, changes that by −0.01 eV. The DFT code's own correction for the incomplete basis, taken from two further runs on that finer mesh, one without it and one with it and with the program's own choice of bands and screening cutoff, changes it by +0.04 eV. An edge lies between the mesh's points, where the correction is interpolated. The numerical error is about ±0.25 eV, mostly from the basis. The basis's share of that error isn't measured for this crystal, but is taken as 40% of the correction, and at least 0.25 eV.", "The compact d levels of Ti converge very slowly with the basis in GW, so where they form a band edge, the gap rests on the DFT code's correction for that basis, and may be off by a few tenths of an eV. Its accuracy isn't established for Ti, where the error may be larger.", "Spin–orbit coupling changes r²SCAN's gap by under 0.02 eV.", "As is usual, this G₀W₀ takes only the self-energy's diagonal, and linearises the quasiparticle equation. The weights Z are from the runs without the basis correction.", "The DFT code gives the quasiparticle levels and their correction for the basis, and our own scripts extrapolate them in k-points and interpolate them onto a denser mesh of k-points."]}, "run_times": {"this_property": ["G₀W₀@r²SCAN quasiparticle energies with their ground state, 2 runs (16 atoms, 471 bands, 100 eV screening cutoff): 10 s (12 k-points) and 53 s (24 k-points) on 4 vCPUs (AMD EPYC).", "r²SCAN single point with band energies, 2 runs (16 atoms, 80 k-points): 8 s (bands at 2 k-points) and 13 s (bands at 11 k-points) on 4 vCPUs (AMD EPYC).", "G₀W₀@r²SCAN quasiparticle energies without the basis correction, with their ground state (16 atoms, 24 k-points, 471 bands, 100 eV screening cutoff): 42 s on 4 vCPUs (Intel Xeon).", "G₀W₀@r²SCAN quasiparticle energies with the basis correction, with their ground state (16 atoms, 24 k-points, 336 bands, 101 eV screening cutoff): 38 s on 4 vCPUs (Intel Xeon).", "r²SCAN+SOC single point with band energies (16 atoms, 80 k-points, with a search for the band edges over many further k-points): 14 s on 16 vCPUs (AMD EPYC).", "Together these used 15 vCPU-minutes."]}}